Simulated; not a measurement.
{"step": "cyclo[C(CH2)CHCHCHCH]* → cyclo[C(CH2)CCHCHCH]* + H*", "face": "D0₂₃-ZrAl₃(110)", "about": "Part of a network of reactions for the thermal atomic layer deposition of ZrAl3 on itself. The slab was cut from the crystal at rev-vdW-DF2's lattice (a = 4.007, c = 17.296 Å), and is 8.6 Å thick, with its lowest 57% of atoms held and Al outermost. In rev-vdW-DF2 it had the lowest surface energy of 26 endings of 5 low-index faces that aren't polar, each in its smallest cell, at chemical potentials midway between those of the film's equilibria with its two neighbouring solids. In rev-vdW-DF2's tests of this slab with Cl, CO and an adatom, a finer k-mesh than the energies' moved an energy of adsorption by up to 0.03 eV (1.9%), a wider cell (where the site was the same) by 0.01 eV (0.7%), and more held layers by 0.05 eV (3.6%), where the percentages are of those energies' mean size. The film is taken to be this form of the crystal, though it may grow in another, or be amorphous.", "method": "Plane-wave PAW DFT in our DFT code. rev-vdW-DF2 made the structures and vibrations, from starts that learned potentials proposed, and r²SCAN+rVV10, optB88-vdW and RPBE are single points on those structures. optB88-vdW is close kin to rev-vdW-DF2, so their agreement shows little, and RPBE has no dispersion, so it binds large fragments too weakly. A star marks what is adsorbed. Each fragment is alone in its cell on a clean face, where a film that grows is crowded and rough. Energies are electronic, with no zero-point energy unless they say so. The slab is Al66Zr18, with its lowest 48 atoms held, in a cell of 1.47 nm² by 25 Å, with a dipole correction. Its k-mesh is 2×2 shifted for structures and 3×3 shifted for energies, which are extrapolated from a Gaussian smearing of 0.2 eV. Each energy had a search for lower electronic states. rev-vdW-DF2's also tested for a magnet, and the other methods have spin only where it found one. Wavenumbers are with the slab held still, so by the reduced mass the stretch of a bond to one of its atoms is too low, by up to about half where that atom is much the lighter. Reactants and products are each at their lowest found, and apart, from runs that aren't among those timed here. Free molecules and solids were relaxed in rev-vdW-DF2 too, in cells and meshes of their own, and each method has one cutoff for them and the slab. Atoms count as bonded within 1.22 times the sum of their covalent radii plus 0.1 Å, and hollows of different stacking aren't told apart.", "search": "The learned potential PET-MAD began 18 scans and 40 guesses with the bonds half made, and refined the lowest, which it also tried at 24 other places. Another learned potential climbed from 32 copies of the lowest tops. DFT tried 2 of the lowest paths, and a lower one may exist. Moves between sites and conformers are taken to be faster than the step. One calculator jumped between all these structures, which is the likely cause of any warning on its trajectory's energy.", "known_errors": ["Against 15 barriers of small molecules on Ru, Rh, Ir and NiAl, derived from measurements (three are those of functionals that match molecular beams, one of them RPBE), the mean absolute error was 0.41 eV (46% of the mean size) in rev-vdW-DF2, 0.50 (55%) in r²SCAN+rVV10, 0.35 (39%) in optB88-vdW and 0.16 (18%) in RPBE. On average rev-vdW-DF2 put the 7 from the gas 0.56 eV (77%) too low, the 5 splittings on the surface 0.29 eV (31%) too low and the 3 recombinations 0.28 eV (22%) too high. In rev-vdW-DF2, 29 differences between them of over 0.2 eV (0.87 on average) were 58% off, and 86% had the right sign. So rev-vdW-DF2 missed our pass mark (0.2 eV and 25%, with differences under 50% off and 85% right in sign). RPBE met it. Trends between faces are barely tested. No measured case had a halogen, a precursor or a large ligand, or was on Mo or a silicide.", "A random 162 steps were searched again on PET-MAD alone, about three times as hard and from another seed. In rev-vdW-DF2 its top was over 0.1 eV lower (about 14% of a typical barrier) in 24, and that much higher in 11. Only 10 of the lower ones were converged saddles that lead to the products, and those were at most 0.5 eV lower.", "As a test of the program alone, VASP made r²SCAN+rVV10 single points on the same structures for 1099 steps of smaller fragments without spin. Its barriers differed from our DFT code's by a mean 0.004 eV (0.6% of their mean size), and by at most 0.03."], "outcome": "The top is a saddle that was converged on DFT's forces, with a negative curvature along its mode. DFT relaxations from its two sides gave the structures before and after it. Those could stop at 0.05 eV/Å, so either may be a shelf and no true minimum.", "top_above_the_reactants_eV": {"rev-vdW-DF2": 1.28, "r²SCAN+rVV10": 1.28, "optB88-vdW": 1.35, "RPBE": 1.43, "range": "0.15 eV, 11% of their mean size (0.07 eV without RPBE)"}, "top_above_the_free_molecule_eV": {"rev-vdW-DF2": -0.7, "r²SCAN+rVV10": -0.82, "optB88-vdW": -0.61, "RPBE": 0.44, "range": "1.26 eV, 196% of their mean size (0.21 eV without RPBE)", "signs": "differ, but only by RPBE's"}, "reaction_energy_eV": {"rev-vdW-DF2": 0.35, "r²SCAN+rVV10": 0.38, "optB88-vdW": 0.3, "RPBE": 0.57, "range": "0.27 eV, 67% of their mean size (0.08 eV without RPBE)", "signs": "agree"}, "rates": {"about": "By transition-state theory, at kT/h over the highest in free energy of the top and the two sides, with no tunnelling, diffusion or count of equivalent paths. Where two fragments meet, a constant is per site, and is to be multiplied by both coverages. The adsorbate's atoms vibrate harmonically on a rigid slab, with imaginary modes and those under 50 cm⁻¹ raised to that, which understates the entropy of what is loosely bound.", "°C": [200, 300, 400], "forward": {"rev-vdW-DF2_zero_point_change_to_the_top_eV": -0.2, "rev-vdW-DF2_prefactor_over_the_top_at_300_°C_per_s": "1.4e+12", "log10_rate_constant_per_s": {"rev-vdW-DF2": [0.7, 2.7, 4.2], "r²SCAN+rVV10": [0.6, 2.7, 4.1], "optB88-vdW": [-0.1, 2.1, 3.6], "RPBE": [-1.0, 1.3, 3.0], "range": [1.7, 1.4, 1.2], "range_without_RPBE": [0.8, 0.6, 0.6]}}, "backward": {"rev-vdW-DF2_zero_point_change_to_the_top_eV": -0.06, "rev-vdW-DF2_prefactor_over_the_top_at_300_°C_per_s": "1.2e+13", "log10_rate_constant_per_s": {"rev-vdW-DF2": [3.8, 5.5, 6.7], "r²SCAN+rVV10": [4.0, 5.6, 6.8], "optB88-vdW": [2.5, 4.4, 5.7], "RPBE": [4.4, 6.0, 7.1], "range": [1.9, 1.6, 1.4], "range_without_RPBE": [1.5, 1.2, 1.1]}}, "from_the_gas": {"about": "Of an ideal gas that is trapped at every collision, and then either leaves or takes this step, on 15 sites a nm².", "collisions_per_site_and_s_at_10_Pa": [9100.0, 8300.0, 7700.0], "log10_chance_per_collision": {"rev-vdW-DF2": [0.0, 0.0, 0.0], "r²SCAN+rVV10": [0.0, 0.0, 0.0], "optB88-vdW": [0.0, 0.0, 0.0], "RPBE": [-8.0, -7.4, -6.9], "range": [8.0, 7.4, 6.9], "range_without_RPBE": [0.0, 0.0, 0.0]}}}, "in_rev-vdW-DF2": {"apart": {"cyclo[C(CH2)CHCHCHCH]*": "C to 1 Al (×4)", "cyclo[C(CH2)CCHCHCH]*": "C to 1 Al (×2); C to 1 Al and 1 Zr", "H*": "H to 2 Al"}, "along_the_path": {"before": {"eV_against_the_top_on_the_structures_mesh": -1.27, "parting_C5–H6_Å": 1.09, "bonded": "C to 1 Al (×4)"}, "top": {"eV_against_the_top_on_the_structures_mesh": 0.0, "parting_C5–H6_Å": 1.76, "bonded": "C to 2 Al; C to 1 Al (×2); C to 2 Al and 1 Zr; H to 1 Al and 1 Zr"}, "after": {"eV_against_the_top_on_the_structures_mesh": -0.27, "parting_C5–H6_Å": 2.53, "bonded": "C to 2 Al; C to 1 Al (×2); C to 2 Al and 1 Zr; H to 2 Al and 1 Zr"}}, "at_the_top": {"bonds_to_the_slab_Å": {"C1–Al(s)": [2.18, 2.38], "C4–Al(s)": [2.14], "C5–Al(s)": [2.12, 2.53], "C5–Zr(s)": [2.52], "H6–Al(s)": [1.85], "H6–Zr(s)": [2.06], "C7–Al(s)": [2.13]}, "own_bonds_Å": {"C1–C4": 1.51, "C4–C5": 1.45, "C5–C7": 1.48, "C7–C9": 1.44, "C4–C11": 1.44, "C9–C11": 1.38}, "bader_charge_e": -2.65, "bader_charges_e": {"C1": -0.73, "C4": -0.27, "C5": -0.7, "C7": -0.45, "C9": -0.05, "C11": -0.04}, "work_function_eV": {"clean": 4.21, "with_it": 4.01}, "d_band_centre_of_the_bonded_atoms_when_clean_eV": 1.24, "largest_move_of_a_slab_atom_Å": 0.26, "wavenumbers_cm-1": "618i 91 98 131 195 261 295 337 428 514 594 611 631 641 717 744 818 870 890 973 1017 1028 1058 1093 1141 1194 1234 1272 1370 1379 1458 2908 2980 3041 3106 3125", "structure_Å": "C1 0.00 0.00 1.65; H2 -0.76 0.10 2.44; H3 0.43 -1.02 1.68; C4 1.09 1.02 1.92; C5 2.24 1.33 1.08; H6 3.22 0.00 0.49; C7 2.92 2.43 1.81; H8 4.01 2.54 1.75; C9 2.21 2.68 3.03; H10 2.51 3.39 3.80; C11 1.10 1.87 3.07; H12 0.34 1.84 3.86; Al(s) -1.35 -0.54 0.02; Al(s) 0.46 1.63 -0.03; Zr(s) 2.99 0.99 -1.30; Al(s) 2.47 3.66 0.13; Al(s) 3.63 -1.63 -0.28"}}, "notes": ["No barrier was sought between the gas and its adsorbed state."], "run_times": ["a search for a fragment's poses with the learned potential PET-MAD (96 atoms): 893 s on 16 vCPUs (Intel Xeon).", "a search for a step's saddles with the learned potential PET-MAD (96 atoms): 1,031 s on 16 vCPUs (Intel Xeon).", "rev-vdW-DF2 search for a saddle and its ends in our DFT code, with the learned potential PET-MAD choosing the steps (96 atoms): 817 s on 16 vCPUs (Intel Xeon).", "rev-vdW-DF2 relaxation of a slab in our DFT code (84 atoms): 34 s on 16 vCPUs (Intel Xeon).", "rev-vdW-DF2 single point on a slab in our DFT code, with a search for lower electronic states, 3 runs (84 to 96 atoms): 63 to 727 s each on 16 vCPUs (AMD EPYC, Intel Xeon).", "r²SCAN+rVV10 single point on a slab in our DFT code, with a search for lower electronic states, 2 runs (84 to 96 atoms): 99 to 510 s each on 16 vCPUs (AMD EPYC, Intel Xeon).", "optB88-vdW single point on a slab in our DFT code, with a search for lower electronic states, 2 runs (84 to 96 atoms): 56 to 141 s each on 16 vCPUs (AMD EPYC, Intel Xeon).", "RPBE single point on a slab in our DFT code, with a search for lower electronic states, 2 runs (84 to 96 atoms): 31 to 107 s each on 16 vCPUs (AMD EPYC, Intel Xeon).", "searches for saddles and their ends with a learned potential, and not DFT (96 atoms): 17 s on one shared H100.", "rev-vdW-DF2 force constants of an adsorbate by finite differences in our DFT code, 2 runs (96 atoms): 689 to 1,194 s each on 16 vCPUs (Intel Xeon)."]}